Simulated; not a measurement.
{"formula": "CsBi(CO3)2", "space_group": "C2/c", "property": "band gap", "method": {"name": "HSE06, without phonons or spin–orbit coupling, but for the values that name the coupling", "program": "dft", "known_error": "In our tests on 56 compounds of Tl, Pb or Bi, HSE06 without spin–orbit coupling missed the measured gap by 0.5 eV on average, and was usually too wide."}, "notes": ["HSE06's band edges were sought on its k-mesh, at points where the ground state's bands lie at or near their edges, and where its own levels pointed to a narrower gap. So a place that symmetry doesn't fix is usually taken from those bands, and is only rough.", "The change that spin–orbit coupling makes to the gap is from HSE06 made self-consistent with it.", "In our tests on 16 gaps under 4 eV, HSE06 with the coupling was 0.2 eV narrower than measured on average, and it can be 1 eV narrower in an ionic crystal.", "Coordinates of k are in the reciprocal axes of the conventional cell."], "caution": "The crystal's structure or ground state is in some doubt; see the notes after the results.", "values": {"band_gap_eV": 5.76, "gap_type": "indirect", "valence_top_at": "near k = (0.83, 0.04, −0.16)", "conduction_bottom_at": "zone-boundary point k = (0.5, 0.5, 0)", "least_direct_gap_eV": 5.83, "least_direct_gap_at": "zone-boundary point k = (0.5, 0.5, 0)", "band_gap_with_spin_orbit_eV": 4.85, "gap_type_with_spin_orbit": "indirect, but nearly direct", "least_direct_gap_with_spin_orbit_eV": 4.86}, "structure": {"cell": {"a": 9.333, "b": 9.734, "c": 7.458, "beta": 111.92}, "sites": [["Cs", "4e", 0, 0.1055, 0.25], ["Bi", "4e", 0, 0.5867, 0.25], ["C", "8f", 0.2145, 0.3853, 0.2504], ["O", "8f", 0.0749, 0.394, 0.1125], ["O", "8f", 0.1918, 0.207, 0.7447], ["O", "8f", 0.2425, 0.4808, 0.3805]], "relaxed_in": "r²SCAN", "starting_structure": "a calculated one from the Alexandria database"}, "ground_state": {"method": "r²SCAN", "program": "dft", "energy_above_hull_meV_per_atom": 12, "band_gap_eV": 4.73, "band_gap_with_spin_orbit_eV": 3.86, "magnetic_order": "none"}, "notes_on_the_results": {"notes": ["The remaining notes are on the crystal's structure and ground state.", "The crystal lies 12 meV per atom above another structure of this formula, one built by analogy with a form of CsGdC₂O₆, in space group P-1."]}, "run_times": {"this_property": ["HSE06 single point with band energies, 2 runs (20 atoms): 12 s (12 k-points, bands at 2 k-points) and 20 s (18 k-points, bands at 5 k-points) on 16 vCPUs (Intel Xeon).", "HSE06+SOC single point with band energies (20 atoms, 12 k-points, bands at 2 k-points): 55 s on 16 vCPUs (AMD EPYC).", "Together these used 23 vCPU-minutes."]}}